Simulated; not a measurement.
{"formula": "TiPd5Au6", "space_group": "Cmmm", "property": "optical response and colour of a metal", "method": {"name": "r²SCAN", "program": "dft", "known_error": "In our tests on 21 metals, its reflectance near 633 nm missed the measured one by 4 percentage points in the median, but by 19 to 28 in copper, TiN and AuAl₂, and in an earlier test by 38 in VN."}, "notes": ["The spectrum is that of independent particles, without local fields or spin–orbit coupling. The free electrons' damping isn't calculated, but taken as 0.1 eV. The transitions between bands are smeared by 0.1 eV, and their lifetimes, which would smooth peaks and dips, are left out.", "A reflectance is a flat surface's at normal incidence, and the colour is that of its mirror reflection in daylight. They and ε are means over polarisations. The film is free-standing and has that mean ε, and the sunlight is AM1.5G. The sphere is far smaller than the wavelength, and a value for a range is a mean over photon energy.", "r²SCAN puts the filled d bands of Au too high, so any transitions from them begin too low, in a true metal by some tenths of an eV.", "The lowest plasmon is taken as the first energy at which ε₁ rises through zero with an ε₂ under 2, or under 5 if that zero is sharp. The strongest peak of energy loss can lie far higher. Over 8 eV ε₁ often grazes zero, so the plasmon can be many eV wide, and another zero could have counted. Its energy hasn't been tested against measurement."], "values": {"unscreened_plasma_energy_of_free_electrons_eV": 3.88, "least_unscreened_plasma_energy_over_polarisations_eV": 3.3, "polarisation_of_plasmon_and_onset": "along a", "lowest_plasmon_eV": 22.19, "interband_onset_eV": null, "reflectance_percent": {"450 nm": 60, "550 nm": 64, "633 nm": 64, "650 nm": 65}, "permittivity_at_633_nm": {"ε1": -8.7, "ε2": 24}, "interband_ε2": {"0.5 eV": 82, "0.75 eV": 57, "1 eV": 47, "1.25 eV": 57, "1.5 eV": 41, "2 eV": 23, "3 eV": 13, "5 eV": 5.3}, "plasmonic_quality_−ε1/ε2_at_633_nm": 0.36, "colour_CIELAB": {"L*": 84, "a*": -1, "b*": 2, "C*": 3}, "sunlight_absorbed_by_an_opaque_piece_percent": 33, "daylight_through_a_10_nm_film_percent": 19, "width_of_hyperbolic_range_eV": 0.0, "absorption_of_a_small_sphere_in_water_um2_per_um3": {"400 to 700 nm": 14, "700 to 1350 nm": 3.3}, "mean_interband_ε2_from_800_to_2500_nm": 54}, "structure": {"cell": {"a": 3.957, "b": 12.115, "c": 8.072}, "sites": [["Ti", "2a", 0, 0, 0], ["Pd", "2d", 0, 0, 0.5], ["Pd", "4i", 0, 0.3434, 0], ["Pd", "4j", 0, 0.3337, 0.5], ["Au", "4l", 0, 0.5, 0.2504], ["Au", "8n", 0, 0.1667, 0.2484]], "relaxed_in": "r²SCAN", "starting_structure": "a calculated one from the Alexandria database"}, "ground_state": {"method": "r²SCAN", "program": "dft", "energy_above_hull_meV_per_atom": 48, "magnetic_order": "none"}, "notes_on_the_results": {"notes": ["The free electrons' plasma energy is 3.88 eV (4.2 along a, 4.1 along b and 3.3 along c). The plasmon is given for light polarised along a, where the crystal conducts best. That polarisation's ε₁ first rises through zero at 0.84 eV, but with an ε₂ of 45 that is too damped to count as a plasmon. The lowest zero that is sharp, or has little loss, is the plasmon at 22.19 eV.", "For light polarised along a, the ε₂ of the transitions between bands is already over 1 at 0.3 eV, the lowest energy that is looked at, so no onset is given. A clear window, in which it stays under 1 just above the plasmon, is looked for only where the plasmon lies under 5 eV.", "At 633 nm, by axis, ε is −10 + 23i along a, −2.3 + 24i along b and −13 + 24i along c. Depending on the polarisation, it reflects 66% along a, 58% along b and 69% along c, a contrast of 10 points by the unrounded values.", "The absorption of a small sphere of it in water has no strong, clear peak between 0.5 and 5 eV, but rises to 91 μm² per μm³ by 5 eV. The sphere's plasmon needs ε₁ near −3.5 and a small ε₂.", "From 6.74 eV to 8 eV, the highest that is looked at, ε₁ is negative for one polarisation and positive for another, and that is the widest of several such stretches. But to count as hyperbolic it has to be larger in size than ε₂ in both, and no such range is 0.05 eV wide. Within that stretch it comes nearest at 7.64 eV, where ε is −0.27 + 3.2i along a, −0.28 + 3.0i along b and 0.29 + 3.3i along c."]}, "run_times": {"this_property": ["r²SCAN single point with independent-particle optics (12 atoms, 324 k-points, 199 bands, k·p interpolation between the k-points): 4.0 min on 4 vCPUs (Intel Xeon)."]}}